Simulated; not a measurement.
{"formula": "Sr3PN", "space_group": "Pm-3m", "property": "Seebeck coefficient against doping and temperature", "of": {"carriers": "electrons"}, "method": {"name": "Boltzmann equation at a constant relaxation time, on HSE06's bands with spin–orbit coupling, as our own script fitted them to its levels and r²SCAN's", "program": "The DFT code and BoltzTraP2 26.3.1", "known_error": "In our tests on 16 doped crystals with gaps under 1 eV in r²SCAN, it missed 66 measured coefficients by 20 μV/K in the median, and nine in ten by under 70."}, "notes": ["BoltzTraP2 interpolated the bands from 56 k-points that symmetry leaves distinct, and misses further points near the edges by about 1 meV.", "Each mass is that of one parabolic band with as many electrons and the same conductivity or Seebeck coefficient.", "While one sign of carrier conducts, the coefficient depends on how the relaxation time changes with energy, and not on its length. The second set of values has scattering in proportion to the density of states, which in doped crystals missed measurements by more, nearly always falling short, and sometimes had the wrong sign.", "Doping only moves the Fermi level in the static crystal's bands, which is crude at 10²¹ per cm³. Phonon drag and polarons are left out, and whether the crystal can be so doped or so heated isn't calculated."], "caution": "Some of these results are doubtful; see the notes after them.", "structure": {"cell": {"a": 5.03}, "sites": [["Sr", "3c", 0, 0.5, 0.5], ["P", "1a", 0, 0, 0], ["N", "1b", 0.5, 0.5, 0.5]], "relaxed_in": "r²SCAN+rVV10", "starting_structure": "a calculated one from the Materials Project"}, "values": {"net_doping_per_cm3": [1e+18, 1e+19, 1e+20, 1e+21], "seebeck_coefficient_microvolt_per_K": {"300 K": [-427, -235, -84, -25], "600 K": [-522, -326, -150, -50], "900 K": [-582, -385, -200, -74]}, "seebeck_coefficient_with_scattering_by_density_of_states_microvolt_per_K": {"300 K": [-374, -186, -50, -11], "600 K": [-465, -270, -101, -22], "900 K": [-520, -324, -142, -34]}, "conductivity_over_relaxation_time_1e18_per_ohm_m_s": {"300 K": [0.075, 0.75, 6.9, 57], "600 K": [0.07, 0.7, 6.6, 56], "900 K": [0.067, 0.66, 6.4, 56]}, "undoped_seebeck_coefficient_microvolt_per_K": {"600 K": -190, "900 K": -146}, "undoped_seebeck_coefficient_with_scattering_by_density_of_states_microvolt_per_K": {"600 K": -548, "900 K": -414}, "undoped_conductivity_over_relaxation_time_1e18_per_ohm_m_s": {"600 K": 2e-05, "900 K": 0.0025}, "undoped_carriers_of_each_sign_per_cm3": {"600 K": 170000000000000.0, "900 K": 2.3e+16}, "fermi_level_above_the_conduction_band_bottom_eV": {"300 K": [-0.06, 0.0, 0.12, 0.48], "600 K": [-0.18, -0.06, 0.1, 0.47], "900 K": [-0.33, -0.15, 0.06, 0.46]}, "conductivity_mass_in_electron_masses": {"300 K": [0.37, 0.38, 0.41, 0.5], "600 K": [0.4, 0.4, 0.42, 0.5], "900 K": [0.42, 0.42, 0.44, 0.51]}, "seebeck_mass_in_electron_masses": {"300 K": [0.6, 0.6, 0.63, 0.85], "600 K": [0.63, 0.63, 0.66, 0.85], "900 K": [0.66, 0.67, 0.69, 0.85]}, "highest_power_factor_over_relaxation_time_1e10_W_per_m_K2_s": {"300 K": 5.2, "600 K": 15, "900 K": 31}, "doping_at_that_power_factor_per_cm3": {"300 K": 4e+19, "600 K": 2e+20, "900 K": 5e+20}, "seebeck_coefficient_at_that_power_factor_microvolt_per_K": {"300 K": -131, "600 K": -112, "900 K": -99}, "with_a_coefficient_of_at_least_100_microvolt_per_K": {"highest_power_factor_over_relaxation_time_1e10_W_per_m_K2_s": {"900 K": 31}, "doping_at_that_power_factor_per_cm3": {"900 K": 5e+20}, "seebeck_coefficient_at_that_power_factor_microvolt_per_K": {"900 K": -101}}, "gap_of_these_bands_eV": 1.29}, "ground_state": {"method": "r²SCAN+rVV10", "program": "dft", "energy_above_hull_meV_per_atom": 61, "magnetic_order": "none"}, "notes_on_the_results": {"notes": ["The bands are r²SCAN's, corrected by a fit to HSE06's own levels at 56 k-points. Near the edges the fit misses a point that is left out of it by about 4 meV, on average.", "The bands have a gap of 1.29 eV, against a gap of 0.79 eV in r²SCAN with spin–orbit coupling.", "Within 0.3 eV of their bottom, the conduction bands have minima at Γ (one valley, shared by 2 bands).", "The undoped values hang on the gap, and the coefficient above all on the assumption that electrons and holes have the same relaxation time. At 600 and 900 K they hold only for a perfect crystal, since a real one's defects can outnumber so few carriers. At 600 K the coefficient can be tens of μV/K off, since the sums count no state over 18 kT from the Fermi level. At 300 K the gap is too wide for the sums to give them.", "The highest power factor is sought among the dopings of 10¹⁷ to 10²¹ per cm³ that give the coefficient the carriers' own sign, and leave the Fermi level within 0.5 eV of the gap. At 900 K its coefficient is under 100 μV/K in size, so the carriers' own conduction of heat would leave a poor thermoelectric.", "The remaining notes are on the crystal's structure and ground state.", "The crystal lies 61 meV per atom above another structure of this formula, one from our own calculations in space group Pnma.", "At its size, the gap in r²SCAN+rVV10 is typically 20 to 40% too narrow, by our tests, and can be under half the real one."]}, "run_times": {"this_property": ["r²SCAN single point, 2 runs (5 atoms): 5 s (5×5×5 k-mesh) and 7 s (500 k-points) on 4 vCPUs (AMD EPYC).", "r²SCAN single point with band energies, 2 runs (5 atoms, 256 k-points): 6 s (bands at 2 k-points) and 8 s (bands at 44 k-points) on 4 vCPUs (AMD EPYC).", "r²SCAN+SOC single point with band energies, 4 runs (5 atoms, 128 k-points): from 17 s (bands at 8 k-points) to 30 s (bands at 41 k-points) on 4 vCPUs (Intel Xeon), summing to 91 s.", "Gaussian-process model of a hybrid's correction to the bands, 3 runs: 1 s each on 4 vCPUs (AMD EPYC), summing to 3 s.", "HSE06+SOC single point with band energies, 2 runs (5 atoms, 54 k-points, light settings): 46 s (bands at 20 k-points) and 48 s (bands at 28 k-points) on 16 vCPUs (Intel Xeon).", "BoltzTraP2, band interpolation and Boltzmann transport (5 atoms, 12 bands, 56 irreducible k-points): 6 s on 4 vCPUs (AMD EPYC).", "BoltzTraP2, band interpolation and search for valleys (5 atoms, 12 bands, 56 irreducible k-points): 3 s on 4 vCPUs (AMD EPYC).", "Together these used 34 vCPU-minutes."]}}